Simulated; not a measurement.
{"formula": "Y2CoSi", "space_group": "P2_1/m", "property": "magnetic ground state among collinear orders", "method": {"name": "r²SCAN", "program": "dft", "known_error": "On metals of V to Ni other than oxides and halides in our tests, it told rightly whether a magnet has a net moment or is an antiferromagnet in 82 of 96, made strong magnets' net moments 14% too large on average, and gave moments to 13 of 22 that have no magnetic order. Its competing phases and elements may have used any of our builds. Put on one zero, their energies agreed within 0.13 meV per atom in nine of ten, but about one magnetic run in fifty ended in another state."}, "notes": ["The moments are spins alone, and a site's is that within a sphere whose radius is about 0.4 of its atom's shortest bond.", "A label such as Y1 counts that element's sites, in the structure's order.", "r²SCAN puts the magnetic metals Cr, Fe and Co too low in energy beside many of their compounds, so one that has been made can seem unstable, most of all where that element is among its competing phases.", "Plain r²SCAN's moments in the antiferromagnetic metals that we tested were about right where the measured ones are large, but 1 to 2 μB too high where those are about 2 μB or less. Plain r²SCAN also gives moments, small or large, to many metals that have no magnetic order."], "caution": "Some of these results are doubtful; see the notes after them.", "structure": {"cell": {"a": 5.794, "b": 4.078, "c": 7.94, "beta": 113.23}, "sites": [["Y", "2e", 0.2014, 0.25, 0.4192], ["Y", "2e", 0.718, 0.25, 0.9374], ["Co", "2e", 0.1538, 0.25, 0.7776], ["Si", "2e", 0.6451, 0.25, 0.2891]], "relaxed_in": "r²SCAN", "starting_structure": "a calculated one from the Alexandria database"}, "values": {"magnetic_order": "antiferromagnetic", "kind_of_order_is_decided_in_this_method": true, "net_moment_μB_per_formula_unit": 0.0, "site_moments_μB": {"Y1": [0.04, -0.04], "Co": [1.49, -1.49]}, "list_of_orders": [{"order": "the ground state's order (spins opposed in none of the Co–Co pairs at 4.07 Å, all at 4.57 Å, all at 4.66 Å and all at 4.96 Å)", "energy_meV_per_magnetic_atom": -13.0}, {"order": "spins opposed in none of the Co–Co pairs at 4.07 Å, all at 4.57 Å, all at 4.66 Å and none at 4.96 Å", "energy_meV_per_magnetic_atom": -3.4}, {"order": "spins opposed in none of the Co–Co pairs at 4.07 Å, none at 4.57 Å, none at 4.66 Å and all at 4.96 Å", "energy_meV_per_magnetic_atom": -0.4}, {"order": "parallel spins", "energy_meV_per_magnetic_atom": 0}, {"order": "spins opposed in all of the Co–Co pairs at 4.07 Å, half at 4.57 Å, half at 4.66 Å and half at 4.96 Å", "energy_meV_per_magnetic_atom": 81}]}, "ground_state": {"method": "r²SCAN", "program": "dft", "energy_above_hull_meV_per_atom": 88}, "notes_on_the_results": {"notes": ["By their coarse meshes of k-points, the list's energies can be several meV off.", "Another structure of this formula, one from OQMD in space group Amm2, lies 16 meV per atom below the crystal.", "Spins are parallel out to 4.08 Å, and opposed in all of the Co–Co pairs at 4.54 Å and in all at 4.64 Å. The spins form alternating (001) layers, 3.2 to 4.1 Å apart.", "This is the lowest state found from 11 collinear starts. The list's distances and energies, per Co, are from rougher runs with fewer k-points, on the structure relaxed from parallel spins. With the two compared states relaxed and with the full k-points, this state lies 15.7 meV per Co below parallel spins. The list leaves out further states, from +6.6 up."]}}